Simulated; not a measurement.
{"formula": "Eu2Pt2O7", "space_group": "Fd-3m", "property": "orbital make-up of the electronic states", "method": {"name": "r²SCAN, with Löwdin's projections of the states", "program": "our DFT code", "known_error": "In our tests on 61 crystals, our DFT code and VASP agreed within 0.05 eV on a centre and 1 point on a share nine times in ten, but another choice of orbitals often changes a share by 10 to 60% of itself, and typically moves a centre by 0.1 eV, or by 0.3 for an early metal's d and 0.7 for a metal's p."}, "notes": ["Our DFT code projects the states on free atoms' orbitals, made orthogonal by Löwdin's method, and our own script averages over energy, so counts and shares are approximate.", "A shell's centre is the mean energy of the middle 80% of its filled states, over all its element's atoms, and its marks are the means around their 10% and 90% points. Its count includes its share of the bonds, so a formally empty shell has one too.", "What a shell has below the lowest energy that is counted, as in the 2s bands of N, O and F, is left out, so its count can be short.", "Energies are from the Fermi level, and states are counted down to −12 eV. A shell may have gaps between its marks, so its centre is a mean and needn't be a level. Weight in a distant band can pull a mark far out, and the centre too.", "Densities of states are of both spins, and are converged to about 5%, except beside narrow peaks and in dips. Those at the Fermi level are averaged over about 0.1 eV, so beside a steep edge they take in its tail.", "The rest of the states lies in shells that aren't named, such as most elements' outer s, or in no orbital, as between the atoms. Most metals' empty p shells aren't projected on, so their neighbours' counts and shares take in part of that weight.", "The d shell of Eu is wide enough to take in part of the neighbours' states, so its weight in the filled states and at the Fermi level can be too high.", "These states are calculated without spin–orbit coupling, which would split Eu 4f and Pt 5d.", "The remaining notes are on the crystal's structure and ground state.", "r²SCAN can make the volume of a compound of divalent Eu 5% too small. It also binds trivalent Eu too weakly, by about 0.6 eV for each Eu atom beyond its usual error, in our test against measurement.", "r²SCAN can choose the wrong magnetic order in a metal."], "caution": "The crystal's structure or ground state is in some doubt; see the notes after the results.", "values": {"filled_shells": {"Eu 5d": {"electrons_per_atom": 1.1, "centre_eV": -3.95, "lower_mark_eV": -6.3, "upper_mark_eV": -1.4}, "Eu 4f": {"electrons_per_atom": 6.2, "centre_eV": -1.47, "lower_mark_eV": -2.3, "upper_mark_eV": -0.8}, "Pt 5d": {"electrons_per_atom": 7.6, "centre_eV": -3.76, "lower_mark_eV": -6.9, "upper_mark_eV": -0.7}, "O 2p": {"electrons_per_atom": 4.8, "centre_eV": -3.64, "lower_mark_eV": -6.6, "upper_mark_eV": -1.1}}, "states_at_the_fermi_level_per_eV_per_atom": 0.46, "mean_states_per_eV_per_atom_in_ranges_from_the_fermi_level": {"−1.5 to 0 eV": 0.95, "−0.3 to 0 eV": 0.48, "0 to 0.3 eV": 0.6, "0 to 1.5 eV": 0.12}, "shares_at_the_fermi_level_percent": {"Eu 4f": 69, "O 2p": 18, "Pt 5d": 10, "Eu 5d": 1, "the rest": 3}, "states_at_the_fermi_level_per_eV_per_atom_of_its_element": {"Eu 5d": 0.014, "Eu 4f": 1.74, "Pt 5d": 0.26, "O 2p": 0.13}}, "structure": {"origin_choice": 2, "cell": {"a": 10.303}, "sites": [["Eu", "16c", 0, 0, 0], ["Pt", "16d", 0.5, 0.5, 0.5], ["O", "8a", 0.125, 0.125, 0.125], ["O", "48f", 0.4138, 0.125, 0.125]], "relaxed_in": "r²SCAN", "starting_structure": "a calculated one from the Materials Project"}, "ground_state": {"method": "r²SCAN", "program": "our DFT code", "energy_above_hull_meV_per_atom": 0, "magnetic_order": "ferromagnetic"}, "notes_on_the_results": {"notes": ["Within 1.5 eV of the Fermi level the density of states, per eV and atom and averaged over about 0.1 eV, is highest (1.75) at −1.05 eV. It stays above half of that from −1.98 to −0.83 eV, which reaches beyond those 1.5 eV. Unaveraged, it is under 0.002, as in a gap or a very light band, from about +0.21 to +1.51 eV.", "The remaining notes are on the crystal's structure and ground state.", "Its Eu has a moment of about 6 μB, which marks it as trivalent, or nearly so. The real trivalent ion has no moment in its ground state, since its orbital moment, which is left out here, cancels its spin. r²SCAN also puts its one empty majority-spin 4f level at or just above the Fermi level, which closes any real gap or makes it far too narrow.", "r²SCAN puts europium's filled 4f states too high, which often closes a gap, and then makes its magnetic order unreliable. In that functional the crystal's electrons nearly fill whole bands, so the real one may well be a semiconductor."]}, "run_times": {"this_property": ["Our DFT code, r²SCAN single point with density of states (22 atoms, 6×6×6 k-mesh, 11×11×11 k-mesh for the density of states, spin-polarised): 44 s on 16 vCPUs (AMD EPYC)."]}}